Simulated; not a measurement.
{"formula": "K3BeF5", "space_group": "I4/mcm", "property": "elastic stiffness", "method": {"name": "r²SCAN, from the stresses under strains of about 1% with the atoms relaxed, at 0 K", "program": "dft", "known_error": "In our tests of r²SCAN on semiconductors and insulators without moments, the bulk modulus was typically 6% from the measured one (167 crystals), and the shear modulus 4%, mostly too high (57)."}, "notes": ["The constants are the independent ones, in Voigt's notation, with x along a and y in the plane of a and b.", "The first three moduli are a polycrystal's, as Hill's means of Reuss's and Voigt's bounds, and they give the sound speeds and the Debye temperature. The hydrostatic bulk modulus is a single crystal's, in the limit of zero pressure. The minimum conductivity is Cahill's estimate of what vibrations alone would carry in the same solid fully disordered, at high temperature, and isn't the crystal's.", "An elastically stable crystal can still have unstable vibrations.", "The remaining notes are on the crystal's structure and ground state.", "A measured crystal that otherwise matches it is reported with a distortion to a lower symmetry, which the calculated one lacks.", "The gap of a halide in r²SCAN is typically 25 to 35% too narrow, by our tests."], "values": {"bulk_modulus_GPa": 36.4, "shear_modulus_GPa": 20.5, "young_modulus_GPa": 51.7, "poisson_ratio": 0.26, "elastically_stable": true, "elastic_constants_GPa": {"C11": 53.7, "C12": 23.3, "C13": 27.5, "C33": 66.5, "C44": 24.8, "C66": 23.5}, "density_g_per_cm3": 2.73, "hydrostatic_bulk_modulus_GPa": 36.1, "bulk_modulus_bounds_GPa": [36.1, 36.7], "shear_modulus_bounds_GPa": [20.0, 21.0], "universal_anisotropy_index": 0.28, "bulk_over_shear_modulus": 1.78, "young_moduli_along_x_y_z_GPa": [39.0, 39.0, 46.9], "linear_compressibilities_along_x_y_z_per_TPa": [10.8, 10.8, 6.1], "longitudinal_sound_speed_km_per_s": 4.83, "transverse_sound_speed_km_per_s": 2.74, "mean_sound_speed_km_per_s": 3.04, "debye_temperature_K": 368, "minimum_lattice_thermal_conductivity_W_per_m_K": 0.94}, "structure": {"cell": {"a": 7.08, "c": 10.74}, "sites": [["K", "4a", 0, 0, 0.25], ["K", "8h", 0.1783, 0.6783, 0], ["Be", "4b", 0, 0.5, 0.25], ["F", "4c", 0, 0, 0], ["F", "16l", 0.1249, 0.6249, 0.3355]], "relaxed_in": "r²SCAN", "starting_structure": "a measured one from the Crystallography Open Database"}, "ground_state": {"method": "r²SCAN", "program": "dft", "energy_above_hull_meV_per_atom": 0, "magnetic_order": "none"}, "notes_on_the_results": {"notes": ["The remaining notes are on the crystal's structure and ground state.", "The crystal's relaxation began in space group P4/ncc with 36 atoms in the primitive cell, and ended within 0.03 Å of the higher symmetry of space group I4/mcm."]}, "run_times": {"this_property": ["r²SCAN relaxation in a fixed cell for the elastic constants, 5 runs (18 atoms, 75 k-points): from 6 s (1 step) to 16 s (5 steps) on 16 vCPUs (AMD EPYC), summing to 54 s."]}}